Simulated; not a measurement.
{"material": "amorphous Zr₀.₇Nb₀.₃O₁.₃₁N₀.₅₆ on 4H-SiC", "family": "amorphous insulators on GaN and silicon carbide", "design": {"channel": "4H-SiC", "host": "Zr", "guest": "Nb", "share": 0.3, "nitrogen": 0.3}, "what": "one periodic stack of amorphous Zr₀.₇Nb₀.₃O₁.₃₁N₀.₅₆ and 4H-SiC(0001), with two interfaces", "formula": "Nb10Zr24C120H24N22O52Si120", "method": "Quenched from the melt with the learned potential PET-MAD, and partly relaxed in r²SCAN with the channel's inner planes held. The barriers use this stack's line-up, HSE06 edges for the channel, and dielectric-dependent PBE0 edges for the vibrating glass. The channel is two mirrored halves, whose backs are capped with hydrogen and face each other across a gap.", "check_against_measurements": {"summary": "Barriers for holes were compared with 18 photoemission values from three groups, mostly of simple oxides on GaN. A change of insulator within one group's values was 0.63 eV off, against 1.03 eV for predicting no change, but among the metal oxides alone it was hardly better than predicting no change. Barriers for electrons failed the same check (1.6 eV off, no better than no change), and oxynitrides, the interface's own dipole and the other properties are unchecked.", "properties": {"barrier for holes": {"bar": "missed, with an error in a change of 0.63 eV, where 0.5 was allowed and predicting no change gives 1.03", "least_change_taken_as_resolved": "0.65 eV"}}, "failed": {"barrier for electrons": "an error in a change of 1.63 eV, against a bar of 0.50 and 1.60 for predicting no change"}}, "known_limit": "Against 12 measured cases on GaN and SiC, ten of this method's conduction edges were within about 0.8 eV, as often high as low. MgO's was about 3 eV too low, and that of an oxide of Al and Ti 1.5 eV too high. So a change in the barrier for electrons between insulators was no better than predicting none.", "caveats": ["By our own rule, a cell is partly crystallised if its cations' strongest Bragg peak is over half a perfect crystal's. Glassy ones have 0.15 to 0.4 of it, and some lie between.", "The hybrid's gaps of these glasses can miss those of real films by about 2 eV either way. Silica's is 9.9 eV against a measured 8.9 (Afanas'ev and Stesmans, 2000), and MgO's barriers on GaN are 2.3 eV for holes and 0.1 for electrons, against a measured 1.2 and 2.8 (Supardan and colleagues, 2019)."], "quench_ps": 13.8, "partly_crystallised": false, "strongest_bragg_peak_of_the_cations": 0.366, "barriers_ev": {"electrons": -1.127, "holes": 1.415}, "r2scan_gap_at_one_k_point_ev": 1.571, "largest_force_left_ev_angstrom": 0.069, "structure_from_learned_potential": {"lattice_angstrom": [[9.228, 5.328, 0.0], [-9.228, 5.328, 0.0], [0.0, 0.0, 43.572]], "sites_fractional": [["Si", 0.9985, 0.5042, 0.6285], ["Si", 0.1676, 0.8379, 0.6285], ["Si", 0.9988, 0.9985, 0.6294], ["Si", 0.1633, 0.3371, 0.6304], ["Si", 0.333, 0.6715, 0.6308], ["Si", 0.3295, 0.1681, 0.6291], ["Si", 0.4982, 0.4997, 0.6302], ["Si", 0.666, 0.8358, 0.628], ["Si", 0.4998, 0.0052, 0.6274], ["Si", 0.6638, 0.3356, 0.6294], ["Si", 0.8356, 0.67, 0.6314], ["Si", 0.831, 0.1686, 0.6276], ["C", 0.167, 0.6694, 0.6147], ["C", 0.3328, 0.0037, 0.6137], ["C", 0.1624, 0.1686, 0.615], ["C", 0.3325, 0.5028, 0.6159], ["C", 0.4994, 0.8355, 0.6144], ["C", 0.4978, 0.335, 0.6145], ["C", 0.6665, 0.6674, 0.6162], ["C", 0.8335, 0.0019, 0.6146], ["C", 0.667, 0.171, 0.614], ["C", 0.831, 0.5028, 0.6152], ["C", 0.9986, 0.8341, 0.6145], ["C", 0.9981, 0.3357, 0.6145], ["Si", 0.167, 0.6671, 0.5715], ["Si", 0.333, 0.0008, 0.571], ["Si", 0.1658, 0.167, 0.5716], ["Si", 0.3331, 0.5003, 0.572], ["Si", 0.4994, 0.8331, 0.5712], ["Si", 0.4995, 0.3337, 0.5714], ["Si", 0.6666, 0.6663, 0.5719], ["Si", 0.8338, 0.0004, 0.5711], ["Si", 0.6667, 0.1678, 0.5709], ["Si", 0.8328, 0.5009, 0.5716], ["Si", 0.9996, 0.8333, 0.5714], ["Si", 0.9999, 0.3337, 0.5712], ["C", 0.1667, 0.5, 0.5568], ["C", 0.3333, 0.8333, 0.5568], ["C", 0.1667, 1.0, 0.5568], ["C", 0.3333, 0.3333, 0.5568], ["C", 0.5, 0.6667, 0.5568], ["C", 0.5, 0.1667, 0.5568], ["C", 0.6667, 0.5, 0.5568], ["C", 0.8333, 0.8333, 0.5568], ["C", 0.6667, 1.0, 0.5568], ["C", 0.8333, 0.3333, 0.5568], ["C", 0.0, 0.6667, 0.5568], ["C", 0.0, 0.1667, 0.5568], ["Si", 0.1667, 0.5, 0.5134], ["Si", 0.3333, 0.8333, 0.5134], ["Si", 0.1667, 1.0, 0.5134], ["Si", 0.3333, 0.3333, 0.5134], ["Si", 0.5, 0.6667, 0.5134], ["Si", 0.5, 0.1667, 0.5134], ["Si", 0.6667, 0.5, 0.5134], ["Si", 0.8333, 0.8333, 0.5134], ["Si", 0.6667, 1.0, 0.5134], ["Si", 0.8333, 0.3333, 0.5134], ["Si", 0.0, 0.6667, 0.5134], ["Si", 0.0, 0.1667, 0.5134], ["C", 0.1667, 0.6667, 0.4989], ["C", 0.3333, 0.0, 0.4989], ["C", 0.1667, 0.1667, 0.4989], ["C", 0.3333, 0.5, 0.4989], ["C", 0.5, 0.8333, 0.4989], ["C", 0.5, 0.3333, 0.4989], ["C", 0.6667, 0.6667, 0.4989], ["C", 0.8333, 0.0, 0.4989], ["C", 0.6667, 0.1667, 0.4989], ["C", 0.8333, 0.5, 0.4989], ["C", 0.0, 0.8333, 0.4989], ["C", 0.0, 0.3333, 0.4989], ["Si", 0.1667, 0.6667, 0.4556], ["Si", 0.3333, 0.0, 0.4556], ["Si", 0.1667, 0.1667, 0.4556], ["Si", 0.3333, 0.5, 0.4556], ["Si", 0.5, 0.8333, 0.4556], ["Si", 0.5, 0.3333, 0.4556], ["Si", 0.6667, 0.6667, 0.4556], ["Si", 0.8333, 0.0, 0.4556], ["Si", 0.6667, 0.1667, 0.4556], ["Si", 0.8333, 0.5, 0.4556], ["Si", 0.0, 0.8333, 0.4556], ["Si", 0.0, 0.3333, 0.4556], ["C", 1.0, 0.5, 0.4413], ["C", 0.1667, 0.8333, 0.4413], ["C", 0.0, 0.0, 0.4413], ["C", 0.1667, 0.3333, 0.4413], ["C", 0.3333, 0.6667, 0.4413], ["C", 0.3333, 0.1667, 0.4413], ["C", 0.5, 0.5, 0.4413], ["C", 0.6667, 0.8333, 0.4413], ["C", 0.5, 1.0, 0.4413], ["C", 0.6667, 0.3333, 0.4413], ["C", 0.8333, 0.6667, 0.4413], ["C", 0.8333, 0.1667, 0.4413], ["Si", 1.0, 0.5, 0.3978], ["Si", 0.1667, 0.8333, 0.3978], ["Si", 0.0, 0.0, 0.3978], ["Si", 0.1667, 0.3333, 0.3978], ["Si", 0.3333, 0.6667, 0.3978], ["Si", 0.3333, 0.1667, 0.3978], ["Si", 0.5, 0.5, 0.3978], ["Si", 0.6667, 0.8333, 0.3978], ["Si", 0.5, 1.0, 0.3978], ["Si", 0.6667, 0.3333, 0.3978], ["Si", 0.8333, 0.6667, 0.3978], ["Si", 0.8333, 0.1667, 0.3978], ["C", 0.1667, 0.6667, 0.3833], ["C", 0.3333, 0.0, 0.3833], ["C", 0.1667, 0.1667, 0.3833], ["C", 0.3333, 0.5, 0.3833], ["C", 0.5, 0.8333, 0.3833], ["C", 0.5, 0.3333, 0.3833], ["C", 0.6667, 0.6667, 0.3833], ["C", 0.8333, 0.0, 0.3833], ["C", 0.6667, 0.1667, 0.3833], ["C", 0.8333, 0.5, 0.3833], ["C", 0.0, 0.8333, 0.3833], ["C", 0.0, 0.3333, 0.3833], ["H", 0.1667, 0.6667, 0.3588], ["H", 0.3333, 0.0, 0.3588], ["H", 0.1667, 0.1667, 0.3588], ["H", 0.3333, 0.5, 0.3588], ["H", 0.5, 0.8333, 0.3588], ["H", 0.5, 0.3333, 0.3588], ["H", 0.6667, 0.6667, 0.3588], ["H", 0.8333, 0.0, 0.3588], ["H", 0.6667, 0.1667, 0.3588], ["H", 0.8333, 0.5, 0.3588], ["H", 0.0, 0.8333, 0.3588], ["H", 0.0, 0.3333, 0.3588], ["Si", 0.9999, 0.503, 0.9992], ["Si", 0.1576, 0.8314, 0.0008], ["Si", 0.0024, 0.005, 0.9996], ["Si", 0.1674, 0.3355, 0.9985], ["Si", 0.3328, 0.6771, 0.9988], ["Si", 0.3368, 0.1691, 0.9982], ["Si", 0.5017, 0.5055, 0.9998], ["Si", 0.6683, 0.8396, 0.0007], ["Si", 0.5048, 0.0055, 0.0017], ["Si", 0.668, 0.3373, 0.9995], ["Si", 0.8331, 0.6724, 0.0006], ["Si", 0.8364, 0.171, 0.0008], ["C", 0.1637, 0.6678, 0.0147], ["C", 0.3325, 0.0002, 0.0137], ["C", 0.17, 0.1705, 0.0138], ["C", 0.334, 0.5055, 0.013], ["C", 0.5019, 0.8377, 0.015], ["C", 0.5011, 0.3376, 0.0138], ["C", 0.6664, 0.6709, 0.0143], ["C", 0.8355, 0.0036, 0.0147], ["C", 0.6695, 0.1724, 0.015], ["C", 0.8346, 0.5045, 0.0137], ["C", 0.9968, 0.8374, 0.0154], ["C", 0.0028, 0.3384, 0.0142], ["Si", 0.166, 0.6662, 0.0577], ["Si", 0.333, 0.0, 0.0574], ["Si", 0.1676, 0.1675, 0.0572], ["Si", 0.3332, 0.5007, 0.057], ["Si", 0.5001, 0.8337, 0.058], ["Si", 0.4997, 0.3339, 0.0573], ["Si", 0.6664, 0.6672, 0.0579], ["Si", 0.834, 0.0006, 0.0579], ["Si", 0.6672, 0.1678, 0.058], ["Si", 0.8339, 0.5008, 0.0575], ["Si", 0.9994, 0.8342, 0.0581], ["Si", 0.001, 0.3346, 0.0575], ["C", 0.1667, 0.5, 0.0721], ["C", 0.3333, 0.8333, 0.0721], ["C", 0.1667, 1.0, 0.0721], ["C", 0.3333, 0.3333, 0.0721], ["C", 0.5, 0.6667, 0.0721], ["C", 0.5, 0.1667, 0.0721], ["C", 0.6667, 0.5, 0.0721], ["C", 0.8333, 0.8333, 0.0721], ["C", 0.6667, 1.0, 0.0721], ["C", 0.8333, 0.3333, 0.0721], ["C", 0.0, 0.6667, 0.0721], ["C", 0.0, 0.1667, 0.0721], ["Si", 0.1667, 0.5, 0.1156], ["Si", 0.3333, 0.8333, 0.1156], ["Si", 0.1667, 1.0, 0.1156], ["Si", 0.3333, 0.3333, 0.1156], ["Si", 0.5, 0.6667, 0.1156], ["Si", 0.5, 0.1667, 0.1156], ["Si", 0.6667, 0.5, 0.1156], ["Si", 0.8333, 0.8333, 0.1156], ["Si", 0.6667, 1.0, 0.1156], ["Si", 0.8333, 0.3333, 0.1156], ["Si", 0.0, 0.6667, 0.1156], ["Si", 0.0, 0.1667, 0.1156], ["C", 0.1667, 0.6667, 0.13], ["C", 0.3333, 0.0, 0.13], ["C", 0.1667, 0.1667, 0.13], ["C", 0.3333, 0.5, 0.13], ["C", 0.5, 0.8333, 0.13], ["C", 0.5, 0.3333, 0.13], ["C", 0.6667, 0.6667, 0.13], ["C", 0.8333, 0.0, 0.13], ["C", 0.6667, 0.1667, 0.13], ["C", 0.8333, 0.5, 0.13], ["C", 0.0, 0.8333, 0.13], ["C", 0.0, 0.3333, 0.13], ["Si", 0.1667, 0.6667, 0.1734], ["Si", 0.3333, 0.0, 0.1734], ["Si", 0.1667, 0.1667, 0.1734], ["Si", 0.3333, 0.5, 0.1734], ["Si", 0.5, 0.8333, 0.1734], ["Si", 0.5, 0.3333, 0.1734], ["Si", 0.6667, 0.6667, 0.1734], ["Si", 0.8333, 0.0, 0.1734], ["Si", 0.6667, 0.1667, 0.1734], ["Si", 0.8333, 0.5, 0.1734], ["Si", 0.0, 0.8333, 0.1734], ["Si", 0.0, 0.3333, 0.1734], ["C", 1.0, 0.5, 0.1877], ["C", 0.1667, 0.8333, 0.1877], ["C", 0.0, 0.0, 0.1877], ["C", 0.1667, 0.3333, 0.1877], ["C", 0.3333, 0.6667, 0.1877], ["C", 0.3333, 0.1667, 0.1877], ["C", 0.5, 0.5, 0.1877], ["C", 0.6667, 0.8333, 0.1877], ["C", 0.5, 1.0, 0.1877], ["C", 0.6667, 0.3333, 0.1877], ["C", 0.8333, 0.6667, 0.1877], ["C", 0.8333, 0.1667, 0.1877], ["Si", 1.0, 0.5, 0.2311], ["Si", 0.1667, 0.8333, 0.2311], ["Si", 0.0, 0.0, 0.2311], ["Si", 0.1667, 0.3333, 0.2311], ["Si", 0.3333, 0.6667, 0.2311], ["Si", 0.3333, 0.1667, 0.2311], ["Si", 0.5, 0.5, 0.2311], ["Si", 0.6667, 0.8333, 0.2311], ["Si", 0.5, 1.0, 0.2311], ["Si", 0.6667, 0.3333, 0.2311], ["Si", 0.8333, 0.6667, 0.2311], ["Si", 0.8333, 0.1667, 0.2311], ["C", 0.1667, 0.6667, 0.2456], ["C", 0.3333, 0.0, 0.2456], ["C", 0.1667, 0.1667, 0.2456], ["C", 0.3333, 0.5, 0.2456], ["C", 0.5, 0.8333, 0.2456], ["C", 0.5, 0.3333, 0.2456], ["C", 0.6667, 0.6667, 0.2456], ["C", 0.8333, 0.0, 0.2456], ["C", 0.6667, 0.1667, 0.2456], ["C", 0.8333, 0.5, 0.2456], ["C", 0.0, 0.8333, 0.2456], ["C", 0.0, 0.3333, 0.2456], ["H", 0.1667, 0.6667, 0.2702], ["H", 0.3333, 0.0, 0.2702], ["H", 0.1667, 0.1667, 0.2702], ["H", 0.3333, 0.5, 0.2702], ["H", 0.5, 0.8333, 0.2702], ["H", 0.5, 0.3333, 0.2702], ["H", 0.6667, 0.6667, 0.2702], ["H", 0.8333, 0.0, 0.2702], ["H", 0.6667, 0.1667, 0.2702], ["H", 0.8333, 0.5, 0.2702], ["H", 0.0, 0.8333, 0.2702], ["H", 0.0, 0.3333, 0.2702], ["O", 0.9887, 0.4981, 0.9598], ["O", 0.3299, 0.3289, 0.7175], ["O", 0.6746, 0.8484, 0.9625], ["N", 0.511, 0.824, 0.8124], ["O", 0.5737, 0.9466, 0.7181], ["O", 0.6969, 0.0128, 0.8514], ["O", 0.5174, 0.0088, 0.9637], ["Zr", 0.6599, 0.1077, 0.8134], ["Nb", 0.1781, 0.6314, 0.8737], ["O", 0.6493, 0.3314, 0.6667], ["Zr", 0.3381, 0.5377, 0.938], ["Zr", 0.1411, 0.1417, 0.8152], ["Zr", 0.8693, 0.4916, 0.844], ["O", 0.0122, 0.0115, 0.962], ["O", 0.0555, 0.1993, 0.9012], ["N", 0.3749, 0.3925, 0.8213], ["O", 0.1031, 0.0014, 0.7272], ["O", 0.8258, 0.3643, 0.7242], ["O", 0.8367, 0.5368, 0.7982], ["O", 0.8524, 0.6831, 0.669], ["O", 0.5035, 0.672, 0.9085], ["Zr", 0.2951, 0.7786, 0.8119], ["O", 0.1425, 0.8189, 0.7889], ["Zr", 0.4967, 0.6184, 0.8175], ["N", 0.3471, 0.1659, 0.9588], ["O", 0.7407, 0.9086, 0.9019], ["N", 0.7473, 0.0422, 0.7758], ["Zr", 0.3175, 0.9104, 0.9391], ["Zr", 0.3486, 0.863, 0.6924], ["O", 0.6128, 0.4408, 0.7364], ["Zr", 0.2737, 0.9931, 0.7534], ["N", 0.0959, 0.5951, 0.8346], ["O", 0.4869, 0.6539, 0.7306], ["N", 0.84, 0.1728, 0.962], ["N", 0.3239, 0.8341, 0.8596], ["O", 0.9895, 0.4961, 0.6658], ["N", 0.4734, 0.0883, 0.8304], ["Zr", 0.9799, 0.6631, 0.9312], ["O", 0.6782, 0.8535, 0.6659], ["Nb", 0.9441, 0.7571, 0.7901], ["Nb", 0.3777, 0.057, 0.8709], ["N", 0.32, 0.1747, 0.668], ["N", 0.1531, 0.3441, 0.6704], ["O", 0.8111, 0.2029, 0.9039], ["N", 0.9789, 0.9526, 0.7891], ["N", 0.6498, 0.686, 0.7818], ["O", 0.4938, 0.9415, 0.906], ["O", 0.1554, 0.4675, 0.7261], ["Zr", 0.9707, 0.3473, 0.6951], ["O", 0.4931, 0.4942, 0.6687], ["O", 0.3545, 0.6006, 0.8565], ["Zr", 0.8986, 0.1598, 0.8666], ["O", 0.5103, 0.5191, 0.961], ["O", 0.1842, 0.4786, 0.9014], ["O", 0.8305, 0.2799, 0.837], ["Zr", 0.53, 0.824, 0.8719], ["O", 0.6658, 0.3399, 0.9622], ["Nb", 0.8531, 0.8172, 0.8636], ["Zr", 0.9867, 0.3243, 0.9332], ["O", 0.5013, 0.01, 0.6645], ["O", 0.6765, 0.5289, 0.9121], ["O", 0.3002, 0.141, 0.7872], ["O", 0.1848, 0.807, 0.7252], ["Zr", 0.6832, 0.0221, 0.933], ["N", 0.9156, 0.7266, 0.8379], ["O", 0.3506, 0.3424, 0.9091], ["Zr", 0.1706, 0.1383, 0.9326], ["O", 0.8284, 0.6778, 0.9626], ["N", 0.1288, 0.8126, 0.9623], ["N", 0.292, 0.1651, 0.8518], ["N", 0.7762, 0.8679, 0.7292], ["O", 0.6486, 0.7173, 0.8529], ["Zr", 0.0191, 0.8109, 0.6984], ["O", 0.9545, 0.5288, 0.8889], ["O", 0.2895, 0.5892, 0.7887], ["N", 0.3406, 0.683, 0.6707], ["Nb", 0.7443, 0.9903, 0.6978], ["N", 0.872, 0.6647, 0.7471], ["Zr", 0.4904, 0.2864, 0.697], ["O", 0.1759, 0.7408, 0.9105], ["Nb", 0.9041, 0.0367, 0.7568], ["O", 0.9667, 0.4251, 0.7743], ["O", 0.0897, 0.2374, 0.7771], ["Nb", 0.1334, 0.4306, 0.7687], ["O", 0.2359, 0.0083, 0.9065], ["Zr", 0.2747, 0.3711, 0.8679], ["Zr", 0.5321, 0.3357, 0.929], ["O", 0.4016, 0.9044, 0.7692], ["O", 0.6387, 0.4056, 0.8409], ["Nb", 0.6758, 0.6522, 0.7417], ["O", 0.9632, 0.0106, 0.8499], ["N", 0.3322, 0.6971, 0.9601], ["O", 0.8257, 0.1645, 0.6663], ["O", 0.5237, 0.2021, 0.8957], ["Nb", 0.776, 0.4353, 0.7581], ["Zr", 0.6967, 0.7123, 0.9289], ["Zr", 0.5582, 0.8478, 0.763], ["O", 0.0921, 0.2818, 0.8416], ["Nb", 0.4767, 0.2765, 0.8186], ["O", 0.4209, 0.0986, 0.7215], ["Zr", 0.3494, 0.5226, 0.6957], ["Zr", 0.156, 0.1699, 0.6944], ["N", 0.1652, 0.3338, 0.9585], ["O", 0.902, 0.7833, 0.9044], ["N", 0.1734, 0.8441, 0.6675], ["O", 0.997, 0.9886, 0.6679], ["O", 0.6332, 0.275, 0.7849], ["N", 0.9357, 0.1489, 0.7181]]}, "structure_after_r2scan": {"lattice_angstrom": [[9.228, 5.328, 0.0], [-9.228, 5.328, 0.0], [0.0, 0.0, 43.572]], "sites_fractional": [["Si", 0.9977, 0.4998, 0.6287], ["Si", 0.1673, 0.8341, 0.6283], ["Si", 0.9979, 0.9952, 0.6292], ["Si", 0.1636, 0.333, 0.6302], ["Si", 0.3334, 0.6676, 0.6307], ["Si", 0.3303, 0.1647, 0.6288], ["Si", 0.4991, 0.497, 0.6297], ["Si", 0.6658, 0.8323, 0.6273], ["Si", 0.499, 0.0015, 0.6273], ["Si", 0.6636, 0.3323, 0.6293], ["Si", 0.8354, 0.6667, 0.6309], ["Si", 0.8299, 0.164, 0.6278], ["C", 0.1662, 0.6654, 0.615], ["C", 0.3324, 0.0003, 0.6135], ["C", 0.1627, 0.1653, 0.6151], ["C", 0.3327, 0.4996, 0.6158], ["C", 0.4992, 0.8328, 0.6144], ["C", 0.4982, 0.3323, 0.6144], ["C", 0.6667, 0.6646, 0.6158], ["C", 0.8334, 0.999, 0.6144], ["C", 0.6666, 0.1676, 0.6142], ["C", 0.8311, 0.4997, 0.6153], ["C", 0.9988, 0.8315, 0.6145], ["C", 0.9976, 0.332, 0.6148], ["Si", 0.1668, 0.6663, 0.5715], ["Si", 0.3329, 0.0001, 0.5709], ["Si", 0.1657, 0.1664, 0.5715], ["Si", 0.333, 0.4998, 0.5718], ["Si", 0.4992, 0.8326, 0.5711], ["Si", 0.4996, 0.3331, 0.5713], ["Si", 0.6667, 0.6657, 0.5717], ["Si", 0.8338, 0.0001, 0.5709], ["Si", 0.6667, 0.1672, 0.571], ["Si", 0.8328, 0.5002, 0.5716], ["Si", 0.9997, 0.8328, 0.5713], ["Si", 0.9997, 0.333, 0.5713], ["C", 0.1667, 0.5, 0.5568], ["C", 0.3333, 0.8333, 0.5568], ["C", 0.1667, 1.0, 0.5568], ["C", 0.3333, 0.3333, 0.5568], ["C", 0.5, 0.6667, 0.5568], ["C", 0.5, 0.1667, 0.5568], ["C", 0.6667, 0.5, 0.5568], ["C", 0.8333, 0.8333, 0.5568], ["C", 0.6667, 1.0, 0.5568], ["C", 0.8333, 0.3333, 0.5568], ["C", 0.0, 0.6667, 0.5568], ["C", 0.0, 0.1667, 0.5568], ["Si", 0.1667, 0.5, 0.5134], ["Si", 0.3333, 0.8333, 0.5134], ["Si", 0.1667, 1.0, 0.5134], ["Si", 0.3333, 0.3333, 0.5134], ["Si", 0.5, 0.6667, 0.5134], ["Si", 0.5, 0.1667, 0.5134], ["Si", 0.6667, 0.5, 0.5134], ["Si", 0.8333, 0.8333, 0.5134], ["Si", 0.6667, 1.0, 0.5134], ["Si", 0.8333, 0.3333, 0.5134], ["Si", 0.0, 0.6667, 0.5134], ["Si", 0.0, 0.1667, 0.5134], ["C", 0.1667, 0.6667, 0.4989], ["C", 0.3333, 0.0, 0.4989], ["C", 0.1667, 0.1667, 0.4989], ["C", 0.3333, 0.5, 0.4989], ["C", 0.5, 0.8333, 0.4989], ["C", 0.5, 0.3333, 0.4989], ["C", 0.6667, 0.6667, 0.4989], ["C", 0.8333, 0.0, 0.4989], ["C", 0.6667, 0.1667, 0.4989], ["C", 0.8333, 0.5, 0.4989], ["C", 0.0, 0.8333, 0.4989], ["C", 0.0, 0.3333, 0.4989], ["Si", 0.1667, 0.6667, 0.4556], ["Si", 0.3333, 0.0, 0.4556], ["Si", 0.1667, 0.1667, 0.4556], ["Si", 0.3333, 0.5, 0.4556], ["Si", 0.5, 0.8333, 0.4556], ["Si", 0.5, 0.3333, 0.4556], ["Si", 0.6667, 0.6667, 0.4556], ["Si", 0.8333, 0.0, 0.4556], ["Si", 0.6667, 0.1667, 0.4556], ["Si", 0.8333, 0.5, 0.4556], ["Si", 0.0, 0.8333, 0.4556], ["Si", 0.0, 0.3333, 0.4556], ["C", 1.0, 0.5, 0.4413], ["C", 0.1667, 0.8333, 0.4413], ["C", 0.0, 0.0, 0.4413], ["C", 0.1667, 0.3333, 0.4413], ["C", 0.3333, 0.6667, 0.4413], ["C", 0.3333, 0.1667, 0.4413], ["C", 0.5, 0.5, 0.4413], ["C", 0.6667, 0.8333, 0.4413], ["C", 0.5, 1.0, 0.4413], ["C", 0.6667, 0.3333, 0.4413], ["C", 0.8333, 0.6667, 0.4413], ["C", 0.8333, 0.1667, 0.4413], ["Si", 1.0, 0.5, 0.3978], ["Si", 0.1667, 0.8333, 0.3978], ["Si", 0.0, 0.0, 0.3978], ["Si", 0.1667, 0.3333, 0.3978], ["Si", 0.3333, 0.6667, 0.3978], ["Si", 0.3333, 0.1667, 0.3978], ["Si", 0.5, 0.5, 0.3978], ["Si", 0.6667, 0.8333, 0.3978], ["Si", 0.5, 1.0, 0.3978], ["Si", 0.6667, 0.3333, 0.3978], ["Si", 0.8333, 0.6667, 0.3978], ["Si", 0.8333, 0.1667, 0.3978], ["C", 0.1667, 0.6667, 0.3833], ["C", 0.3333, 0.0, 0.3833], ["C", 0.1667, 0.1667, 0.3833], ["C", 0.3333, 0.5, 0.3833], ["C", 0.5, 0.8333, 0.3833], ["C", 0.5, 0.3333, 0.3833], ["C", 0.6667, 0.6667, 0.3833], ["C", 0.8333, 0.0, 0.3833], ["C", 0.6667, 0.1667, 0.3833], ["C", 0.8333, 0.5, 0.3833], ["C", 0.0, 0.8333, 0.3833], ["C", 0.0, 0.3333, 0.3833], ["H", 0.1667, 0.6667, 0.3588], ["H", 0.3333, 0.0, 0.3588], ["H", 0.1667, 0.1667, 0.3588], ["H", 0.3333, 0.5, 0.3588], ["H", 0.5, 0.8333, 0.3588], ["H", 0.5, 0.3333, 0.3588], ["H", 0.6667, 0.6667, 0.3588], ["H", 0.8333, 0.0, 0.3588], ["H", 0.6667, 0.1667, 0.3588], ["H", 0.8333, 0.5, 0.3588], ["H", 0.0, 0.8333, 0.3588], ["H", 0.0, 0.3333, 0.3588], ["Si", 0.9994, 0.4983, 0.9994], ["Si", 0.1573, 0.8274, 0.0005], ["Si", 0.0025, 0.0013, 0.9998], ["Si", 0.1659, 0.3301, 0.9984], ["Si", 0.3329, 0.6723, 0.999], ["Si", 0.3373, 0.1675, 0.9985], ["Si", 0.5031, 0.5017, 0.0001], ["Si", 0.6686, 0.8356, 0.0009], ["Si", 0.505, 0.0022, 0.0014], ["Si", 0.6683, 0.334, 1.0], ["Si", 0.8336, 0.6687, 0.0009], ["Si", 0.8351, 0.1667, 0.0006], ["C", 0.1642, 0.6643, 0.0145], ["C", 0.3327, 0.9973, 0.0133], ["C", 0.1695, 0.1671, 0.014], ["C", 0.3341, 0.5014, 0.0126], ["C", 0.5019, 0.8344, 0.0148], ["C", 0.502, 0.335, 0.0142], ["C", 0.6671, 0.6679, 0.0144], ["C", 0.8354, 0.0003, 0.0146], ["C", 0.6689, 0.1688, 0.0149], ["C", 0.835, 0.5014, 0.0139], ["C", 0.9974, 0.8343, 0.0153], ["C", 0.0019, 0.3343, 0.014], ["Si", 0.166, 0.6657, 0.0577], ["Si", 0.3329, 0.9993, 0.0573], ["Si", 0.1673, 0.1669, 0.0573], ["Si", 0.3331, 0.5, 0.057], ["Si", 0.5001, 0.8332, 0.0579], ["Si", 0.5, 0.3335, 0.0575], ["Si", 0.6666, 0.6668, 0.0579], ["Si", 0.8339, 1.0, 0.0578], ["Si", 0.667, 0.1671, 0.058], ["Si", 0.8339, 0.5002, 0.0576], ["Si", 0.9995, 0.8336, 0.0581], ["Si", 0.0007, 0.3338, 0.0575], ["C", 0.1667, 0.5, 0.0721], ["C", 0.3333, 0.8333, 0.0721], ["C", 0.1667, 1.0, 0.0721], ["C", 0.3333, 0.3333, 0.0721], ["C", 0.5, 0.6667, 0.0721], ["C", 0.5, 0.1667, 0.0721], ["C", 0.6667, 0.5, 0.0721], ["C", 0.8333, 0.8333, 0.0721], ["C", 0.6667, 1.0, 0.0721], ["C", 0.8333, 0.3333, 0.0721], ["C", 0.0, 0.6667, 0.0721], ["C", 0.0, 0.1667, 0.0721], ["Si", 0.1667, 0.5, 0.1156], ["Si", 0.3333, 0.8333, 0.1156], ["Si", 0.1667, 1.0, 0.1156], ["Si", 0.3333, 0.3333, 0.1156], ["Si", 0.5, 0.6667, 0.1156], ["Si", 0.5, 0.1667, 0.1156], ["Si", 0.6667, 0.5, 0.1156], ["Si", 0.8333, 0.8333, 0.1156], ["Si", 0.6667, 1.0, 0.1156], ["Si", 0.8333, 0.3333, 0.1156], ["Si", 0.0, 0.6667, 0.1156], ["Si", 0.0, 0.1667, 0.1156], ["C", 0.1667, 0.6667, 0.13], ["C", 0.3333, 0.0, 0.13], ["C", 0.1667, 0.1667, 0.13], ["C", 0.3333, 0.5, 0.13], ["C", 0.5, 0.8333, 0.13], ["C", 0.5, 0.3333, 0.13], ["C", 0.6667, 0.6667, 0.13], ["C", 0.8333, 0.0, 0.13], ["C", 0.6667, 0.1667, 0.13], ["C", 0.8333, 0.5, 0.13], ["C", 0.0, 0.8333, 0.13], ["C", 0.0, 0.3333, 0.13], ["Si", 0.1667, 0.6667, 0.1734], ["Si", 0.3333, 0.0, 0.1734], ["Si", 0.1667, 0.1667, 0.1734], ["Si", 0.3333, 0.5, 0.1734], ["Si", 0.5, 0.8333, 0.1734], ["Si", 0.5, 0.3333, 0.1734], ["Si", 0.6667, 0.6667, 0.1734], ["Si", 0.8333, 0.0, 0.1734], ["Si", 0.6667, 0.1667, 0.1734], ["Si", 0.8333, 0.5, 0.1734], ["Si", 0.0, 0.8333, 0.1734], ["Si", 0.0, 0.3333, 0.1734], ["C", 1.0, 0.5, 0.1877], ["C", 0.1667, 0.8333, 0.1877], ["C", 0.0, 0.0, 0.1877], ["C", 0.1667, 0.3333, 0.1877], ["C", 0.3333, 0.6667, 0.1877], ["C", 0.3333, 0.1667, 0.1877], ["C", 0.5, 0.5, 0.1877], ["C", 0.6667, 0.8333, 0.1877], ["C", 0.5, 1.0, 0.1877], ["C", 0.6667, 0.3333, 0.1877], ["C", 0.8333, 0.6667, 0.1877], ["C", 0.8333, 0.1667, 0.1877], ["Si", 1.0, 0.5, 0.2311], ["Si", 0.1667, 0.8333, 0.2311], ["Si", 0.0, 0.0, 0.2311], ["Si", 0.1667, 0.3333, 0.2311], ["Si", 0.3333, 0.6667, 0.2311], ["Si", 0.3333, 0.1667, 0.2311], ["Si", 0.5, 0.5, 0.2311], ["Si", 0.6667, 0.8333, 0.2311], ["Si", 0.5, 1.0, 0.2311], ["Si", 0.6667, 0.3333, 0.2311], ["Si", 0.8333, 0.6667, 0.2311], ["Si", 0.8333, 0.1667, 0.2311], ["C", 0.1667, 0.6667, 0.2456], ["C", 0.3333, 0.0, 0.2456], ["C", 0.1667, 0.1667, 0.2456], ["C", 0.3333, 0.5, 0.2456], ["C", 0.5, 0.8333, 0.2456], ["C", 0.5, 0.3333, 0.2456], ["C", 0.6667, 0.6667, 0.2456], ["C", 0.8333, 0.0, 0.2456], ["C", 0.6667, 0.1667, 0.2456], ["C", 0.8333, 0.5, 0.2456], ["C", 0.0, 0.8333, 0.2456], ["C", 0.0, 0.3333, 0.2456], ["H", 0.1667, 0.6667, 0.2702], ["H", 0.3333, 0.0, 0.2702], ["H", 0.1667, 0.1667, 0.2702], ["H", 0.3333, 0.5, 0.2702], ["H", 0.5, 0.8333, 0.2702], ["H", 0.5, 0.3333, 0.2702], ["H", 0.6667, 0.6667, 0.2702], ["H", 0.8333, 0.0, 0.2702], ["H", 0.6667, 0.1667, 0.2702], ["H", 0.8333, 0.5, 0.2702], ["H", 0.0, 0.8333, 0.2702], ["H", 0.0, 0.3333, 0.2702], ["O", 0.9883, 0.4881, 0.9599], ["O", 0.3341, 0.3183, 0.7171], ["O", 0.6742, 0.8402, 0.9624], ["N", 0.5131, 0.8034, 0.8116], ["O", 0.5841, 0.9383, 0.7177], ["O", 0.6992, 0.9876, 0.851], ["O", 0.5168, 0.0003, 0.9631], ["Zr", 0.6626, 0.0824, 0.8135], ["Nb", 0.1793, 0.6124, 0.8734], ["O", 0.6497, 0.3257, 0.6668], ["Zr", 0.3387, 0.5226, 0.9387], ["Zr", 0.1451, 0.1202, 0.8155], ["Zr", 0.8714, 0.4651, 0.844], ["O", 0.014, 0.005, 0.9622], ["O", 0.0611, 0.1848, 0.9007], ["N", 0.377, 0.3685, 0.822], ["O", 0.106, 0.989, 0.7269], ["O", 0.8269, 0.3466, 0.7245], ["O", 0.8418, 0.514, 0.7979], ["O", 0.8528, 0.678, 0.6687], ["O", 0.502, 0.6579, 0.9088], ["Zr", 0.2975, 0.755, 0.8114], ["O", 0.1436, 0.7933, 0.7891], ["Zr", 0.4974, 0.5954, 0.8173], ["N", 0.3503, 0.172, 0.9593], ["O", 0.7428, 0.8927, 0.902], ["N", 0.7535, 0.0208, 0.776], ["Zr", 0.3176, 0.8741, 0.9393], ["Zr", 0.3496, 0.8552, 0.6922], ["O", 0.6136, 0.4209, 0.7372], ["Zr", 0.2715, 0.9709, 0.7537], ["N", 0.0974, 0.5685, 0.8344], ["O", 0.4934, 0.6385, 0.7306], ["N", 0.837, 0.1651, 0.9616], ["N", 0.3254, 0.8112, 0.8593], ["O", 0.99, 0.4886, 0.6664], ["N", 0.4779, 0.0675, 0.8314], ["Zr", 0.9766, 0.6489, 0.9316], ["O", 0.6775, 0.8448, 0.6651], ["Nb", 0.945, 0.7346, 0.7906], ["Nb", 0.3823, 0.0403, 0.8724], ["N", 0.3213, 0.1657, 0.6679], ["N", 0.1557, 0.3353, 0.6704], ["O", 0.8147, 0.1841, 0.9032], ["N", 0.9859, 0.9315, 0.7883], ["N", 0.6561, 0.6645, 0.7821], ["O", 0.496, 0.9268, 0.905], ["O", 0.1582, 0.4526, 0.7263], ["Zr", 0.9737, 0.3369, 0.6944], ["O", 0.4947, 0.4899, 0.6681], ["O", 0.3573, 0.5792, 0.8561], ["Zr", 0.9014, 0.1356, 0.8667], ["O", 0.5127, 0.5127, 0.9612], ["O", 0.1889, 0.4644, 0.9014], ["O", 0.8317, 0.2542, 0.8371], ["Zr", 0.531, 0.8035, 0.8717], ["O", 0.668, 0.3343, 0.9626], ["Nb", 0.8535, 0.7937, 0.8633], ["Zr", 0.9856, 0.3131, 0.9329], ["O", 0.4966, 0.0047, 0.6645], ["O", 0.6798, 0.5193, 0.9126], ["O", 0.3059, 0.1202, 0.7879], ["O", 0.1826, 0.7896, 0.7248], ["Zr", 0.6841, 0.0104, 0.9331], ["N", 0.9171, 0.703, 0.838], ["O", 0.3534, 0.3311, 0.9092], ["Zr", 0.1734, 0.1218, 0.9327], ["O", 0.8294, 0.671, 0.9628], ["N", 0.1295, 0.8032, 0.9618], ["N", 0.2941, 0.144, 0.8524], ["N", 0.7804, 0.8514, 0.729], ["O", 0.6496, 0.6977, 0.8525], ["Zr", 0.0189, 0.7981, 0.6979], ["O", 0.9528, 0.5049, 0.8889], ["O", 0.2919, 0.564, 0.7892], ["N", 0.3421, 0.6757, 0.6707], ["Nb", 0.7531, 0.9759, 0.6976], ["N", 0.8745, 0.6452, 0.7473], ["Zr", 0.4906, 0.2688, 0.6971], ["O", 0.17, 0.7186, 0.9101], ["Nb", 0.9117, 0.0195, 0.7565], ["O", 0.9667, 0.3976, 0.7746], ["O", 0.0967, 0.2161, 0.7766], ["Nb", 0.1352, 0.4076, 0.7684], ["O", 0.2435, 0.9913, 0.9073], ["Zr", 0.2733, 0.3515, 0.8682], ["Zr", 0.5334, 0.3233, 0.9296], ["O", 0.4041, 0.884, 0.7684], ["O", 0.6429, 0.3851, 0.8399], ["Nb", 0.681, 0.6339, 0.7421], ["O", 0.9643, 0.9865, 0.8496], ["N", 0.3324, 0.6871, 0.9597], ["O", 0.8264, 0.1562, 0.6666], ["O", 0.5284, 0.1897, 0.8962], ["Nb", 0.7749, 0.4105, 0.7588], ["Zr", 0.6977, 0.7016, 0.9293], ["Zr", 0.5644, 0.8317, 0.7619], ["O", 0.093, 0.2579, 0.8413], ["Nb", 0.4789, 0.2517, 0.8189], ["O", 0.4168, 0.0787, 0.7215], ["Zr", 0.3524, 0.5141, 0.6952], ["Zr", 0.159, 0.1604, 0.6945], ["N", 0.1627, 0.3251, 0.9583], ["O", 0.9055, 0.7698, 0.9043], ["N", 0.1752, 0.8384, 0.6675], ["O", 0.9942, 0.9845, 0.6678], ["O", 0.6329, 0.2506, 0.7848], ["N", 0.9406, 0.1368, 0.7186]]}, "definitions": "The barrier for holes is the channel's valence edge less the insulator's, and that for electrons is the insulator's conduction edge less the channel's. By our own rule, the glass's valence edge passes over one filled level for every 20 anions, which in oxides usually puts it 0.2 to 0.7 eV under the highest, and with nitrogen can put it further. Its conduction edge passes over up to as many empty levels that are spread over fewer than ten atoms.", "run_times": ["r²SCAN and HSE06 on the channel's crystal (8 atoms): 8 s on 16 vCPUs (Intel Xeon).", "melt, quench and vibrations of the glass with PET-MAD, 6 runs (106 atoms): 2,060 to 2,138 s each on 4 vCPUs (AMD EPYC).", "r²SCAN relaxation of the glass in the DFT code, 6 runs (106 atoms): 208 to 1,317 s each on 16 vCPUs (AMD EPYC, Intel Xeon).", "levels of the glass in the DFT code, once with HSE06 and twice with dielectric-dependent PBE0, 6 runs (106 atoms): 224 to 548 s each on 16 vCPUs (AMD EPYC, Intel Xeon).", "melt and quench of the insulator on the channel with PET-MAD, 10 runs (276 atoms): 1,220 to 1,739 s each on 16 vCPUs (AMD EPYC).", "r²SCAN relaxation of the stack in the DFT code, 10 runs (372 atoms): 211 to 527 s each on 16 vCPUs (AMD EPYC, Intel Xeon)."]}